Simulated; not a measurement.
{"formula": "Co3O4", "space_group": "Fd-3m", "property": "relaxed structure and ground state", "method": {"name": "AM05", "program": "VASP 6.6.1", "in_general": "The crystal is relaxed with density functional theory in VASP, a plane-wave PAW code, using AM05, a GGA functional, with spin. DFT starts from a learned potential's guess (PET-MAD or PET-OMat) where that lies near the starting structure, and from the starting structure too where the guess goes far. A few collinear magnetic orders are tried wherever a moment survives, and the relaxation keeps the starting symmetry unless such an order lowers it. All this is at 0 K, for perfectly ordered crystals, without zero-point energy, spin–orbit coupling, a Hubbard U or long-range dispersion forces. VASP gives the energies, forces and stresses, and our own optimiser moves the atoms and the cell, with the stress corrected for the finite cutoff."}, "structure": {"origin_choice": 2, "cell": {"a": 7.983}, "sites": [["Co", "8a", 0.125, 0.125, 0.125], ["Co", "16d", 0.5, 0.5, 0.5], ["O", "32e", 0.2623, 0.2623, 0.2623]], "relaxed_in": "AM05", "starting_structure": "a measured one from the Crystallography Open Database", "before_relaxation": {"space_group": "Fd-3m", "origin_choice": 2, "cell": {"a": 8.082}, "sites": [["Co", "8a", 0.125, 0.125, 0.125], ["Co", "16d", 0.5, 0.5, 0.5], ["O", "32e", 0.2627, 0.2627, 0.2627]]}}, "values": {"volume_Å3_per_atom": 9.08, "density_g_per_cm3": 6.29, "band_gap_eV": 0.11, "least_direct_gap_eV": 0.11, "magnetic_order": "antiferromagnetic", "net_spin_moment_μB_per_formula_unit": 0.0, "largest_atomic_spin_moment_μB": 2.0}, "measured": ["Measured at 301 K: a = 8.082 Å (Physics and Chemistry of Minerals 17, 168, 1990; COD 9005887). The relaxed volume is 3.6% smaller. In the measured cell, the relaxed fractional coordinates put every atom within 0.01 Å of its measured place."], "notes_on_the_results": {"notes": ["Relaxed Co₃O₄: space group Fd-3m, 14 atoms in the primitive cell, 9.08 Å³ per atom, 6.29 g/cm³", "Neighbours: Co1 has 4 O at 1.90 Å [CoO₄ tetrahedron]. Co2 has 6 O at 1.90 Å [CoO₆ octahedron, angles 84 to 96°]. O has 4 Co at 1.90 Å. The shortest Co–Co distance is 2.82 Å.", "Elemental O couldn't be calculated in AM05, so there is no formation energy.", "Magnetism: antiferromagnetic, with no net moment. Spins are opposed in all of the Co1–Co1 pairs at 3.46 Å. The spins form alternating (100) layers, 2.0 Å apart. The moments within atomic spheres, whose radii are about 0.4 of each atom's shortest bond and so grow with it, are Co1 ±2.00, O ±0.06 μB.", "This is the lowest state found from 24 collinear starts. On the structure relaxed from parallel spins, rougher runs with fewer k-points give the states these energies in meV per magnetic atom, by the share of Co1–Co1 pairs that are opposed: this order (all at 3.46 Å), −35; 3/4 at 3.46 Å, −25; half at 3.46 Å, −14.4; parallel, 0. With the full k-points, and relaxed only where that promised a gain, this state lies 35 meV per magnetic atom below parallel spins. Relaxing this order promised next to no gain, so its structure is the one to which the parallel start relaxed. The list leaves out further states, from +13.5 up. The atoms that count as magnetic here are 1/3 of the Co.", "Band gap (AM05): 0.11 eV, direct, at X."]}, "run_times": {"this_calculation": ["VASP, AM05 single point, 25 runs (14 atoms): from 33 s (5×5×5 k-mesh, light settings) to 3.8 min (5×5×5 k-mesh, spin-polarised, light settings) on 16 vCPUs, summing to 43 min.", "VASP, AM05 single point, 4 runs (28 atoms, 64 k-points, spin-polarised, light settings): 79 s to 4.2 min each on 32 vCPUs, summing to 11 min.", "The learned potential PET-OMat, finite-difference Hessian to precondition DFT's relaxation (14 atoms): 10 s on 4 vCPUs (AMD EPYC).", "VASP, AM05 relaxation (14 atoms, 6×6×6 k-mesh, spin-polarised, 4 steps): 5.1 min on 16 vCPUs (Intel Xeon).", "VASP, AM05 single point with band energies (14 atoms, 6×6×6 k-mesh, bands at 49 k-points, spin-polarised): 4.5 min on 16 vCPUs (AMD EPYC).", "Together these used 20 vCPU-hours."]}}